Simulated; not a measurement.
{"formula": "Rb2AcScS4", "space_group": "P2/m", "property": "orbital make-up of the electronic states", "method": {"name": "r²SCAN+rVV10, with Löwdin's projections of the states", "program": "our DFT code", "known_error": "In our tests on 61 crystals, our DFT code and VASP agreed within 0.05 eV on a centre and 1 point on a share nine times in ten, but another choice of orbitals often changes a share by 10 to 60% of itself, and typically moves a centre by 0.1 eV, or by 0.3 for an early metal's d and 0.7 for a metal's p."}, "notes": ["Our DFT code projects the states on free atoms' orbitals, made orthogonal by Löwdin's method, and our own script averages over energy, so counts and shares are approximate.", "A shell's centre is the mean energy of the middle 80% of its filled states, over all its element's atoms, and its marks are the means around their 10% and 90% points. Its count includes its share of the bonds, so a formally empty shell has one too.", "Energies are from the valence-band top, and states are counted down to −12 eV, or −17 for Rb 4p, Sc 3d, Ac 6d and S 3p. A shell may have gaps between its marks, so its centre is a mean and needn't be a level. Weight in a distant band can pull a mark far out, and the centre too.", "The shares of the highest filled and the lowest empty state are means over any states that are degenerate with them. Those within 0.3 eV can differ, since a flatter band nearby can outweigh that state.", "The rest of the states lies in shells that aren't named, such as most elements' outer s, or in no orbital, as between the atoms. Most metals' empty p shells aren't projected on, so their neighbours' counts and shares take in part of that weight.", "The d shells of Sc and Ac are wide enough to take in part of the neighbours' states, so their weight in the filled states can be too high.", "The f shell of Ac is empty in the free atom, so its count is mixed in from other states, and its weight in the filled states depends much on the projection.", "These states are calculated without spin–orbit coupling, which would split Rb 4p.", "The remaining notes are on the crystal's structure and ground state.", "The gap in r²SCAN+rVV10 is typically 20 to 30% too narrow, by our tests."], "values": {"filled_shells": {"Rb 4p": {"electrons_per_atom": 6.0, "centre_eV": -10.29, "lower_mark_eV": -11.1, "upper_mark_eV": -9.6}, "Sc 3d": {"electrons_per_atom": 1.5, "centre_eV": null, "lower_mark_eV": null, "upper_mark_eV": -0.9}, "Ac 6d": {"electrons_per_atom": 1.8, "centre_eV": null, "lower_mark_eV": null, "upper_mark_eV": -0.9}, "Ac 5f": {"electrons_per_atom": 0.5, "centre_eV": -2.38, "lower_mark_eV": -10.7, "upper_mark_eV": -0.3}, "S 3p": {"electrons_per_atom": 4.9, "centre_eV": -1.35, "lower_mark_eV": -2.5, "upper_mark_eV": -0.4}}, "shares_within_0.3_eV_of_the_valence_band_top_percent": {"S 3p": 90, "Ac 5f": 4, "Ac 6d": 1, "Sc 3d": 1, "the rest": 4}, "shares_within_0.3_eV_of_the_conduction_band_bottom_percent": {"Sc 3d": 60, "Ac 6d": 19, "S 3p": 7, "Ac 5f": 1, "the rest": 14}, "shares_of_the_highest_filled_state_percent": {"S 3p": 92, "Ac 5f": 5, "the rest": 3}, "shares_of_the_lowest_empty_state_percent": {"Sc 3d": 57, "Ac 6d": 22, "S 3p": 5, "the rest": 17}}, "structure": {"cell": {"a": 7.196, "b": 4.141, "c": 7.971, "beta": 107.31}, "sites": [["Rb", "1a", 0, 0, 0], ["Rb", "1e", 0.5, 0.5, 0], ["Sc", "1f", 0, 0.5, 0.5], ["Ac", "1g", 0.5, 0, 0.5], ["S", "2m", 0.2046, 0, 0.6888], ["S", "2n", 0.2343, 0.5, 0.3006]], "relaxed_in": "r²SCAN+rVV10", "starting_structure": "a calculated one from the Alexandria database"}, "ground_state": {"method": "r²SCAN+rVV10", "program": "our DFT code", "energy_above_hull_meV_per_atom": 70, "magnetic_order": "none"}, "notes_on_the_results": {"notes": ["Part of Sc 3d lies far down, among the s bands, which pull its lower mark down to −7.4 eV, and can pull its centre too, which comes out at −1.79 eV, so neither is given as a value.", "Part of Ac 6d lies far down, among the s bands, which pull its lower mark down to −11.3 eV, and can pull its centre too, which comes out at −3.52 eV, so neither is given as a value.", "The highest energy at which Rb 4p holds most of the states is −9.36 eV, and the next band begins 6.20 eV above that."]}, "run_times": {"this_property": ["Our DFT code, r²SCAN+rVV10 single point with density of states (8 atoms, 96 k-points, 896-point k-mesh for the density of states): 25 s on 16 vCPUs (Intel Xeon)."]}}